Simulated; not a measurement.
{"formula": "ErZrSb", "space_group": "I4/mmm", "property": "optical response and colour of a metal", "method": {"name": "r²SCAN", "program": "our DFT code", "known_error": "In our tests on 21 metals, its reflectance near 633 nm missed the measured one by 4 percentage points in the median, but by 19 to 28 in copper, TiN and AuAl₂, and in an earlier test by 38 in VN."}, "notes": ["The spectrum is that of independent particles, without local fields or spin–orbit coupling. The free electrons' damping isn't calculated, but taken as 0.1 eV. The transitions between bands are smeared by 0.1 eV, and their lifetimes, which would smooth peaks and dips, are left out.", "A reflectance is a flat surface's at normal incidence, and the colour is that of its mirror reflection in daylight. They and ε are means over polarisations. The film is free-standing and has that mean ε, and the sunlight is AM1.5G. The sphere is far smaller than the wavelength, and a value for a range is a mean over photon energy.", "These are the figures of the magnetic order that is given, and can change much with that order. The plasma energy and colour can be far off if the moments are false. The 4f electrons of Er are held in the core, so every transition from or to them is missing.", "The lowest plasmon is taken as the first energy at which ε₁ rises through zero with an ε₂ under 2, or under 5 if that zero is sharp. The strongest peak of energy loss can lie far higher. Over 8 eV ε₁ often grazes zero, so the plasmon can be many eV wide, and another zero could have counted. Its energy hasn't been tested against measurement.", "The remaining notes are on the crystal's structure and ground state.", "Er is calculated as trivalent, with its 4f electrons held in the core, so their moment and levels are left out. Its PAW file is pslibrary's, regenerated with an added f projector that was set by agreement with VASP.", "The ground state's values with spin–orbit coupling are our DFT code's without it, plus the changes that VASP finds in r²SCAN, since our DFT code can't add it with our PAW files that hold 4f electrons in the core."], "caution": "The crystal's structure or ground state is in some doubt; see the notes after the results.", "values": {"unscreened_plasma_energy_of_free_electrons_eV": 3.42, "least_unscreened_plasma_energy_over_polarisations_eV": 2.72, "polarisation_of_plasmon_and_onset": "across c", "lowest_plasmon_eV": 16.31, "interband_onset_eV": null, "reflectance_percent": {"450 nm": 42, "550 nm": 42, "633 nm": 43, "650 nm": 43}, "permittivity_at_633_nm": {"ε1": 3.7, "ε2": 13}, "interband_ε2": {"0.5 eV": 45, "0.75 eV": 38, "1 eV": 22, "1.25 eV": 15, "1.5 eV": 13, "2 eV": 13, "3 eV": 12, "5 eV": 10}, "colour_CIELAB": {"L*": 71, "a*": 0, "b*": 0, "C*": 0}, "sunlight_absorbed_by_an_opaque_piece_percent": 50, "daylight_through_a_10_nm_film_percent": 33, "width_of_hyperbolic_range_eV": 0.0, "absorption_of_a_small_sphere_in_water_um2_per_um3": {"400 to 700 nm": 16, "700 to 1350 nm": 8.0}, "mean_interband_ε2_from_800_to_2500_nm": 25}, "structure": {"cell": {"a": 4.252, "c": 16.484}, "sites": [["Er", "4e", 0, 0, 0.1761], ["Zr", "4c", 0, 0.5, 0], ["Sb", "4e", 0, 0, 0.3655]], "relaxed_in": "r²SCAN", "starting_structure": "a calculated one from the Materials Project"}, "ground_state": {"method": "r²SCAN", "program": "our DFT code", "energy_above_hull_meV_per_atom": 0, "magnetic_order_without_4f_moments": "ferromagnetic", "kind_of_order_is_decided_in_this_method": false}, "notes_on_the_results": {"notes": ["The free electrons' plasma energy is 3.42 eV (3.7 across c and 2.7 along c). The plasmon is given for light polarised across c, where the crystal conducts best. That polarisation's ε₁ first rises through zero at 1.53 eV, but with an ε₂ of 14 that is too damped to count as a plasmon. The lowest zero that is sharp, or has little loss, is the plasmon at 16.31 eV.", "Up to 8 eV, the mean ε₂ of the transitions between bands has a local peak of 11 at 4.8 eV. For light polarised across c, the ε₂ of the transitions between bands is already over 1 at 0.3 eV, the lowest energy that is looked at, so no onset is given. A clear window, in which it stays under 1 just above the plasmon, is looked for only where the plasmon lies under 5 eV.", "At 633 nm, depending on the polarisation, it reflects 44% across c and 41% along c, a contrast of 3 points.", "Between 0.5 and 5 eV, a small sphere of it in water absorbs with its most prominent peak at 3.38 eV, where its cross-section for each volume is 33 μm² per μm³ and ε is −0.05 + 7.0i for the polarisation that absorbs most. By 5 eV that cross-section has risen further, to 47. The sphere's plasmon needs ε₁ near −3.5 and a small ε₂.", "From 1.00 eV to 1.52 eV, ε₁ is negative for one polarisation and positive for another, and that is the widest of several such stretches. But to count as hyperbolic it has to be larger in size than ε₂ in both, and no such range is 0.05 eV wide. Within that stretch it comes nearest at 1.20 eV, where ε is −9.2 + 16i across c and 5.9 + 16i along c.", "The remaining notes are on the crystal's structure and ground state.", "The magnetic order is undecided, since the lowest states are too close to rank with confidence. DFT often gives a metal weak moments, outside its 4f shells, that the real one lacks, so this one's may not be real."]}, "run_times": {"this_property": ["Our DFT code, r²SCAN single point with independent-particle optics (6 atoms, 576 k-points, 62 empty bands, spin-polarised): 14 min on 4 vCPUs (AMD EPYC)."]}}